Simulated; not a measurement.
{"formula": "SrNiZr2N4", "space_group": "Cmcm", "property": "orbital make-up of the electronic states", "method": {"name": "r²SCAN, with Löwdin's projections of the states", "program": "our DFT code", "known_error": "In our tests on 61 crystals, our DFT code and VASP agreed within 0.05 eV on a centre and 1 point on a share nine times in ten, but another choice of orbitals often changes a share by 10 to 60% of itself, and typically moves a centre by 0.1 eV, or by 0.3 for an early metal's d and 0.7 for a metal's p."}, "notes": ["Our DFT code projects the states on free atoms' orbitals, made orthogonal by Löwdin's method, and our own script averages over energy, so counts and shares are approximate.", "A shell's centre is the mean energy of the middle 80% of its filled states, over all its element's atoms, and its marks are the means around their 10% and 90% points. Its count includes its share of the bonds, so a formally empty shell has one too.", "What a shell has below the lowest energy that is counted, as in the 2s bands of N, O and F, is left out, so its count can be short.", "Energies are from the Fermi level, and states are counted down to −12 eV. A shell may have gaps between its marks, so its centre is a mean and needn't be a level. Weight in a distant band can pull a mark far out, and the centre too.", "Densities of states are of both spins, and are converged to about 5%, except beside narrow peaks and in dips. Those at the Fermi level are averaged over about 0.1 eV, so beside a steep edge they take in its tail.", "The rest of the states lies in shells that aren't named, such as most elements' outer s, or in no orbital, as between the atoms. Most metals' empty p shells aren't projected on, so their neighbours' counts and shares take in part of that weight.", "The empty d shell of Sr is projected on for the shares, and not for the counts.", "The d shell of Sr is wide enough to take in part of the neighbours' states, so its weight at the Fermi level can be too high.", "The remaining notes are on the crystal's structure and ground state.", "r²SCAN can give a metal moments that are too large, or that the real one lacks, and can choose the wrong order."], "caution": "The crystal's structure or ground state is in some doubt; see the notes after the results.", "values": {"filled_shells": {"Ni 3d": {"electrons_per_atom": 8.4, "centre_eV": -3.01, "lower_mark_eV": -5.4, "upper_mark_eV": -0.8}, "Zr 4d": {"electrons_per_atom": 2.2, "centre_eV": -3.84, "lower_mark_eV": -5.6, "upper_mark_eV": -1.7}, "N 2p": {"electrons_per_atom": 4.3, "centre_eV": -3.6, "lower_mark_eV": -5.5, "upper_mark_eV": -1.2}}, "states_at_the_fermi_level_per_eV_per_atom": 0.14, "mean_states_per_eV_per_atom_in_ranges_from_the_fermi_level": {"−1.5 to 0 eV": 0.46, "−0.3 to 0 eV": 0.17, "0 to 0.3 eV": 0.18, "0 to 1.5 eV": 0.22}, "shares_at_the_fermi_level_percent": {"Ni 3d": 47, "N 2p": 36, "Zr 4d": 10, "Sr 4d": 3, "the rest": 4}, "states_at_the_fermi_level_per_eV_per_atom_of_its_element": {"Sr 4d": 0.034, "Ni 3d": 0.5, "Zr 4d": 0.056, "N 2p": 0.098}}, "structure": {"cell": {"a": 3.313, "b": 11.103, "c": 11.28}, "sites": [["Sr", "4c", 0, 0.1007, 0.25], ["Ni", "4c", 0, 0.8327, 0.25], ["Zr", "8f", 0, 0.3654, 0.0522], ["N", "4a", 0, 0, 0], ["N", "4c", 0, 0.4212, 0.25], ["N", "8f", 0, 0.259, 0.6059]], "relaxed_in": "r²SCAN", "starting_structure": "a calculated one from the Alexandria database"}, "ground_state": {"method": "r²SCAN", "program": "our DFT code", "energy_above_hull_meV_per_atom": 18, "magnetic_order": "antiferromagnetic"}, "notes_on_the_results": {"notes": ["Within 1.5 eV of the Fermi level the density of states, per eV and atom and averaged over about 0.1 eV, is highest (0.79) at −1.10 eV. It stays above half of that from −1.73 to −0.78 eV, which reaches beyond those 1.5 eV. Within 1.5 eV of the Fermi level it is lowest (0.090) at the upper end of that range.", "The remaining notes are on the crystal's structure and ground state.", "Without a U, r²SCAN may turn an insulating nitride with moments into a metal: in our tests HSE06 opened a gap of over 0.3 eV in 12 of 40 such metals."]}, "run_times": {"this_property": ["Our DFT code, r²SCAN single point with density of states, 2 runs (32 atoms, 176 k-points, 720-point k-mesh for the density of states, spin-polarised): 4.6 to 6.8 min each on 16 vCPUs.", "Of these, the runs added for the analysis of the shells (methods run: r²SCAN) used 74 vCPU-minutes.", "Of these, the runs added for the analysis of the Fermi level (methods run: r²SCAN) used 1.8 vCPU-hours.", "A calculation may also rest on runs that weren't added for it."]}}